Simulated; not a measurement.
{"formula": "Cu2FeSnS4", "space_group": "I-42m", "property": "magnetic ground state among collinear orders", "method": {"name": "r²SCAN", "program": "dft", "known_error": "On insulators without a U in our tests, it told rightly whether a magnet has a net moment or is an antiferromagnet in 124 of 135, missed measured ordered moments by 0.4 μB on average, and gave an order to 9 of 22 that really have none."}, "notes": ["The moments are spins alone, and a site's is that within a sphere whose radius is about 0.4 of its atom's shortest bond.", "The values with spin–orbit coupling rest on a further run, with no atom moved and the spins started along c. All the others leave it out."], "caution": "Some of these results are doubtful; see the notes after them.", "values": {"magnetic_order": "antiferromagnetic", "kind_of_order_is_decided_in_this_method": true, "net_moment_μB_per_formula_unit": 0.0, "site_moments_μB": {"Fe": [3.23, -3.23], "S": [0.05, -0.05]}, "with_spin_orbit": {"sizes_of_spin_moments_μB": {"Fe": 3.22}}, "without_it_on_the_same_k_points": {"sizes_of_spin_moments_μB": {"Fe": 3.23}}, "list_of_orders": [{"order": "the ground state's order (spins opposed in all of the Fe–Fe pairs at 5.45 Å and half at 6.56 Å)", "energy_meV_per_magnetic_atom": -18.0}, {"order": "spins opposed in half of the Fe–Fe pairs at 5.45 Å and half at 6.56 Å", "energy_meV_per_magnetic_atom": -17.2}, {"order": "spins opposed in none of the Fe–Fe pairs at 5.45 Å and all at 6.56 Å", "energy_meV_per_magnetic_atom": -10.4}, {"order": "parallel spins", "energy_meV_per_magnetic_atom": 0}]}, "structure": {"cell": {"a": 5.447, "c": 10.626}, "sites": [["Cu", "4d", 0, 0.5, 0.25], ["Fe", "2a", 0, 0, 0], ["Sn", "2b", 0, 0, 0.5], ["S", "8i", 0.2391, 0.2391, 0.1321]], "relaxed_in": "r²SCAN", "starting_structure": "a measured one from the Crystallography Open Database"}, "measured": ["The measured magnetic order of its Fe atoms is antiferromagnetic, down to 1.4 K, by static and dynamic magnetisation (Caneschi et al., Physics and Chemistry of Minerals, 2004).", "A real order can be non-collinear, or repeat over a longer distance than any of the few arrangements that are calculated."], "ground_state": {"method": "r²SCAN", "program": "dft", "energy_above_hull_meV_per_atom": 21}, "notes_on_the_results": {"notes": ["By their coarse meshes of k-points, the list's energies can be several meV off.", "Spins are opposed in all of the Fe–Fe pairs at 5.45 Å and in half at 6.56 Å. The spins form alternating (110) layers, 3.9 Å apart.", "This is the lowest state found from five collinear starts. The list's distances and energies, per Fe, are from rougher runs with fewer k-points, on the structure relaxed from parallel spins. With the full k-points, and relaxed only where that promised a gain, this state lies 17.5 meV per Fe below parallel spins. The list leaves out the state without moments, which lies at +2177.", "Without a U, the gap in r²SCAN of a compound with moments on an open d shell can be several times too narrow."]}}